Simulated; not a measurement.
{"formula": "V2AuGa", "space_group": "P4/nmm", "property": "magnetic ground state among collinear orders", "method": {"name": "r²SCAN", "program": "dft", "known_error": "On metals of V to Ni other than oxides and halides in our tests, it told rightly whether a magnet has a net moment or is an antiferromagnet in 82 of 96, made strong magnets' net moments 14% too large on average, and gave moments to 13 of 22 that have no magnetic order. Its competing phases and elements may have used any of our builds. Put on one zero, their energies agreed within 0.13 meV per atom in nine of ten, but about one magnetic run in fifty ended in another state."}, "notes": ["The moments are spins alone, and a site's is that within a sphere whose radius is about 0.4 of its atom's shortest bond.", "A label such as V1 counts that element's sites, in the structure's order.", "The values with spin–orbit coupling rest on a further run, with no atom moved and the spins started along c. All the others leave it out.", "Plain r²SCAN's moments in the antiferromagnetic metals that we tested were about right where the measured ones are large, but 1 to 2 μB too high where those are about 2 μB or less. Plain r²SCAN also gives moments, small or large, to many metals that have no magnetic order.", "r²SCAN's large moments on V made several metals' volumes over 5% too large in our tests."], "caution": "Some of these results are doubtful; see the notes after them.", "structure": {"origin_choice": 2, "cell": {"a": 3.306, "c": 11.2}, "sites": [["V", "2c", 0.25, 0.25, 0.0621], ["V", "2c", 0.25, 0.25, 0.3012], ["Au", "2c", 0.25, 0.25, 0.5729], ["Ga", "2c", 0.25, 0.25, 0.8237]], "relaxed_in": "r²SCAN", "starting_structure": "a calculated one from the Alexandria database"}, "values": {"magnetic_order": "antiferromagnetic", "kind_of_order_is_decided_in_this_method": true, "net_moment_μB_per_formula_unit": 0.0, "site_moments_μB": {"V1": [1.53, -1.53], "V2": [2.12, -2.12], "Au": [0.07, -0.07]}, "with_spin_orbit": {"sizes_of_spin_moments_μB": {"V": {"from": 1.52, "to": 2.11}}}, "without_it_on_the_same_k_points": {"sizes_of_spin_moments_μB": {"V": {"from": 1.53, "to": 2.13}}}, "list_of_orders": [{"order": "the ground state's order (spins opposed in all of the V1–V2 pairs at 2.62 Å, all of the V1–V1 pairs at 2.72 Å, none at 3.27 Å and all of the V2–V2 pairs at 5.12 Å)", "energy_meV_per_magnetic_atom": -57}, {"order": "spins opposed in all of the V1–V2 pairs at 2.62 Å, all of the V1–V1 pairs at 2.72 Å, none at 3.27 Å and none of the V2–V2 pairs at 5.12 Å", "energy_meV_per_magnetic_atom": -37}, {"order": "spins opposed in all of the V1–V2 pairs at 2.62 Å, none of the V1–V1 pairs at 2.72 Å, none at 3.27 Å and all of the V2–V2 pairs at 5.12 Å (0.9 to 1.9 μB on V)", "energy_meV_per_magnetic_atom": -25}, {"order": "spins opposed in all of the V1–V2 pairs at 2.62 Å, none of the V1–V1 pairs at 2.72 Å, none at 3.27 Å and none of the V2–V2 pairs at 5.12 Å (0.8 to 1.8 μB on V)", "energy_meV_per_magnetic_atom": 0}]}, "ground_state": {"method": "r²SCAN", "program": "dft", "energy_above_hull_meV_per_atom": 54}, "notes_on_the_results": {"notes": ["By their coarse meshes of k-points, the list's energies can be several meV off.", "The crystal's relaxation moved far from the starting structure.", "Spins are opposed in all of the V1–V2 pairs at 2.68 Å and in all of the V1–V1 pairs at 2.72 Å. The spins form alternating (001) layers, 1.4 to 4.5 Å apart.", "This is the lowest state found from 18 collinear starts. The list's distances and energies, per V, are from rougher runs with fewer k-points, on the structure relaxed from parallel spins. With the two compared states relaxed and with the full k-points, this state lies 67 meV per V below the state that parallel spins led to. Some spins of a parallel start turned over by themselves, so there is no relaxed parallel state to compare with. The list leaves out further states, from −15.1 up."]}}